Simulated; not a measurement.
{"material": "K(110) on Pt₂Si(112) (ThH₂ structure)", "family": "metal films on silicides and a germanide", "design": {"metal": "K(110)", "substrate": "Pt2Si(112)"}, "interface": "K(110) on Pt₂Si(112) (ThH₂ structure)", "metal_structure": "bcc", "model": "A clean film on a clean face, at 0 K. It is strained to a common cell with at least six of its atoms to a layer, and never to a smaller one or a multiple of that, even where the two lattices match, so it usually meets the face at many different sites. The work of adhesion is the work to part them, or twice the metal's surface energy if that is less. The contact angle follows from it by the Young–Dupré equation.", "method": "r²SCAN+rVV10 with PAW at 450 eV, in the DFT code. The learned potential PET-MAD searched for the face's reconstruction and the film's placing, and DFT relaxed the lowest that it found, with the ceramic's lower half held and the film's outer layers rigid. There is no dipole correction. Each material's crystal and surface energy, and an insulator's band edges, were calculated once beforehand, and aren't among this design's timed runs.", "check_against_measurements": {"summary": "No measurement of wetting was found for these crystals, so the values are unchecked. On insulating oxides and halides, the same method's changes were 0.73 J/m² off, against 0.84 for predicting none.", "properties": {}}, "caution": "Some of these results are doubtful; see the notes after them.", "work_of_adhesion_J_per_m2": 0.26, "work_to_part_J_per_m2": 1.6, "work_to_part_before_sides_relax_J_per_m2": 1.79, "work_to_part_by_PET_MAD_J_per_m2": 1.35, "given_back_as_sides_relax_J_per_m2": {"film": 0.17, "ceramic": 0.01}, "contact_angle_degrees": 0, "metal_surface_energy_J_per_m2": 0.13, "ceramic_surface_energy_mean_of_both_faces_J_per_m2": 1.81, "first_layer_above_highest_ceramic_atom_angstrom": 2.25, "first_layer_to_nearest_ceramic_atom": {"K–Si": {"least_angstrom": 3.36, "mean_angstrom": 3.44, "film_atoms": 7, "film_atoms_near_the_least": 7, "near_means_within_angstrom": 0.35}, "K–Pt": {"least_angstrom": 3.2, "mean_angstrom": 3.27, "film_atoms": 7, "film_atoms_near_the_least": 7, "near_means_within_angstrom": 0.35}}, "in_the_top_angstrom_of_a_cell_of_the_bare_face": "1 Si and 2 Pt", "area_angstrom2": 135.8, "film_principal_strains": [0.0332, -0.0554], "angle_as_laid_between_film_shortest_in_plane_bond_and_face_shortest_repeat_degrees": 42.4, "k_mesh": [3, 2, 1], "crystals": ["Pt₂Si is indexed in I4/mmm, with a = 3.935 Å, c = 5.933 Å, as DFT relaxed it. It started from the Crystallography Open Database's entry 1539010, which PET-MAD relaxed first."], "structure_relaxed_by_PET_MAD": {"cell_angstrom": [[-11.129, 0.0, 0.0], [5.564, -12.201, 0.0], [0.0, 0.0, 33.436]], "elements": ["Si", "Si", "Si", "Si", "Si", "Si", "Pt", "Pt", "Pt", "Pt", "Pt", "Pt", "Pt", "Pt", "Pt", "Pt", "Pt", "Pt", "Si", "Si", "Si", "Si", "Si", "Si", "Pt", "Pt", "Pt", "Pt", "Pt", "Pt", "Pt", "Pt", "Pt", "Pt", "Pt", "Pt", "Si", "Si", "Si", "Si", "Si", "Si", "Pt", "Pt", "Pt", "Pt", "Pt", "Pt", "Pt", "Pt", "Pt", "Pt", "Pt", "Pt", "Pt", "Pt", "Pt", "Pt", "Pt", "Pt", "Pt", "Pt", "Pt", "Pt", "Pt", "Pt", "Si", "Si", "Si", "Si", "Si", "Si", "Pt", "Pt", "Pt", "Pt", "Pt", "Pt", "Pt", "Pt", "Pt", "Pt", "Pt", "Pt", "Si", "Si", "Si", "Si", "Si", "Si", "K", "K", "K", "K", "K", "K", "K", "K", "K", "K", "K", "K", "K", "K", "K", "K", "K", "K", "K", "K", "K", "K", "K", "K", "K", "K", "K", "K"], "positions_angstrom": [[-2.785, -5.712, 5.5], [-8.349, -5.712, 5.5], [-2.785, -1.645, 5.5], [-8.349, -1.645, 5.5], [2.779, -9.779, 5.5], [-2.785, -9.779, 5.5], [-4.129, -7.745, 5.642], [1.435, -7.745, 5.642], [-4.129, -3.678, 5.642], [1.435, -3.678, 5.642], [1.435, -11.812, 5.642], [-4.129, -11.812, 5.642], [-1.443, -7.745, 5.645], [-7.008, -7.745, 5.645], [-1.443, -3.678, 5.645], [-7.008, -3.678, 5.645], [4.121, -11.812, 5.645], [-1.443, -11.812, 5.645], [-0.001, -7.744, 7.542], [-5.566, -7.744, 7.542], [-0.001, -3.677, 7.542], [-5.566, -3.677, 7.542], [-5.566, -11.811, 7.542], [-0.001, -11.811, 7.542], [-1.387, -5.711, 7.583], [-6.951, -5.711, 7.583], [-1.387, -1.644, 7.583], [-6.951, -1.644, 7.583], [4.177, -9.778, 7.583], [-1.387, -9.778, 7.583], [-4.179, -5.71, 7.583], [1.385, -5.71, 7.583], [-4.179, -1.644, 7.583], [-9.744, -1.644, 7.583], [1.385, -9.777, 7.583], [-4.179, -9.777, 7.583], [-2.782, -5.71, 9.574], [-8.346, -5.71, 9.574], [-2.782, -1.643, 9.574], [-8.346, -1.643, 9.574], [2.782, -9.777, 9.574], [-2.782, -9.777, 9.574], [-4.173, -7.743, 9.574], [1.391, -7.743, 9.574], [-4.173, -3.676, 9.574], [1.391, -3.676, 9.574], [1.391, -11.81, 9.574], [-4.173, -11.81, 9.574], [-1.391, -7.743, 9.574], [-6.955, -7.743, 9.574], [-1.391, -3.676, 9.574], [-6.955, -3.676, 9.574], [4.173, -11.81, 9.574], [-1.391, -11.81, 9.574], [-1.379, -5.708, 11.563], [-6.954, -5.698, 11.583], [-1.381, -1.645, 11.567], [-6.954, -1.656, 11.586], [4.18, -9.769, 11.571], [-1.382, -9.783, 11.568], [-4.187, -5.709, 11.563], [1.388, -5.7, 11.582], [-4.184, -1.647, 11.566], [-9.74, -1.658, 11.584], [1.384, -9.772, 11.572], [-4.181, -9.784, 11.566], [0.012, -7.74, 11.668], [-5.572, -7.74, 11.667], [0.009, -3.675, 11.688], [-5.572, -3.675, 11.69], [-5.557, -11.814, 11.663], [-0.004, -11.814, 11.666], [-4.115, -7.762, 13.561], [1.438, -7.73, 13.6], [-4.12, -3.677, 13.594], [1.431, -3.683, 13.654], [1.447, -11.801, 13.569], [-4.121, -11.822, 13.582], [-1.437, -7.759, 13.564], [-6.994, -7.732, 13.6], [-1.43, -3.676, 13.599], [-6.985, -3.682, 13.662], [4.124, -11.796, 13.563], [-1.429, -11.824, 13.591], [-2.778, -5.712, 13.602], [-8.344, -5.704, 13.664], [-2.78, -1.64, 13.622], [-8.341, -1.659, 13.678], [2.785, -9.756, 13.649], [-2.775, -9.797, 13.643], [-5.29, -5.819, 15.79], [-11.124, -9.787, 15.748], [-5.738, -13.743, 15.778], [-2.829, -16.17, 16.746], [-5.552, -9.779, 15.754], [-10.95, -13.78, 15.806], [-11.423, -5.812, 15.816], [-5.548, -4.504, 20.444], [-9.492, -6.5, 20.481], [-6.331, -9.896, 20.568], [-3.17, -13.243, 20.291], [-13.594, -8.038, 19.837], [-10.278, -11.643, 20.384], [-7.021, -15.276, 20.276], [-5.965, -7.263, 24.187], [-9.939, -9.006, 24.187], [-6.76, -12.492, 24.187], [-3.58, -15.978, 24.187], [-2.785, -10.749, 24.187], [-10.734, -14.235, 24.187], [-13.119, -5.52, 24.187], [-5.568, -4.649, 27.936], [-9.542, -6.392, 27.936], [-6.362, -9.878, 27.936], [-3.183, -13.364, 27.936], [-13.516, -8.135, 27.936], [-10.337, -11.621, 27.936], [-7.157, -15.107, 27.936]]}, "structure_relaxed_by_DFT": {"cell_angstrom": [[-11.129, 0.0, 0.0], [5.564, -12.201, 0.0], [0.0, 0.0, 33.436]], "elements": ["Si", "Si", "Si", "Si", "Si", "Si", "Pt", "Pt", "Pt", "Pt", "Pt", "Pt", "Pt", "Pt", "Pt", "Pt", "Pt", "Pt", "Si", "Si", "Si", "Si", "Si", "Si", "Pt", "Pt", "Pt", "Pt", "Pt", "Pt", "Pt", "Pt", "Pt", "Pt", "Pt", "Pt", "Si", "Si", "Si", "Si", "Si", "Si", "Pt", "Pt", "Pt", "Pt", "Pt", "Pt", "Pt", "Pt", "Pt", "Pt", "Pt", "Pt", "Pt", "Pt", "Pt", "Pt", "Pt", "Pt", "Pt", "Pt", "Pt", "Pt", "Pt", "Pt", "Si", "Si", "Si", "Si", "Si", "Si", "Pt", "Pt", "Pt", "Pt", "Pt", "Pt", "Pt", "Pt", "Pt", "Pt", "Pt", "Pt", "Si", "Si", "Si", "Si", "Si", "Si", "K", "K", "K", "K", "K", "K", "K", "K", "K", "K", "K", "K", "K", "K", "K", "K", "K", "K", "K", "K", "K", "K", "K", "K", "K", "K", "K", "K"], "positions_angstrom": [[-2.785, -5.712, 5.5], [-8.349, -5.712, 5.5], [-2.785, -1.645, 5.5], [-8.349, -1.645, 5.5], [2.779, -9.779, 5.5], [-2.785, -9.779, 5.5], [-4.129, -7.745, 5.642], [1.435, -7.745, 5.642], [-4.129, -3.678, 5.642], [1.435, -3.678, 5.642], [1.435, -11.812, 5.642], [-4.129, -11.812, 5.642], [-1.443, -7.745, 5.645], [-7.008, -7.745, 5.645], [-1.443, -3.678, 5.645], [-7.008, -3.678, 5.645], [4.121, -11.812, 5.645], [-1.443, -11.812, 5.645], [-0.001, -7.744, 7.542], [-5.566, -7.744, 7.542], [-0.001, -3.677, 7.542], [-5.566, -3.677, 7.542], [-5.566, -11.811, 7.542], [-0.001, -11.811, 7.542], [-1.387, -5.711, 7.583], [-6.951, -5.711, 7.583], [-1.387, -1.644, 7.583], [-6.951, -1.644, 7.583], [4.177, -9.778, 7.583], [-1.387, -9.778, 7.583], [-4.179, -5.71, 7.583], [1.385, -5.71, 7.583], [-4.179, -1.644, 7.583], [-9.744, -1.644, 7.583], [1.385, -9.777, 7.583], [-4.179, -9.777, 7.583], [-2.782, -5.71, 9.574], [-8.346, -5.71, 9.574], [-2.782, -1.643, 9.574], [-8.346, -1.643, 9.574], [2.782, -9.777, 9.574], [-2.782, -9.777, 9.574], [-4.173, -7.743, 9.574], [1.391, -7.743, 9.574], [-4.173, -3.676, 9.574], [1.391, -3.676, 9.574], [1.391, -11.81, 9.574], [-4.173, -11.81, 9.574], [-1.391, -7.743, 9.574], [-6.955, -7.743, 9.574], [-1.391, -3.676, 9.574], [-6.955, -3.676, 9.574], [4.173, -11.81, 9.574], [-1.391, -11.81, 9.574], [-1.384, -5.712, 11.561], [-6.957, -5.701, 11.577], [-1.385, -1.646, 11.561], [-6.957, -1.658, 11.578], [4.176, -9.773, 11.565], [-1.388, -9.786, 11.565], [-4.182, -5.709, 11.56], [1.39, -5.699, 11.576], [-4.181, -1.643, 11.562], [-9.737, -1.655, 11.578], [1.387, -9.772, 11.566], [-4.177, -9.783, 11.564], [0.006, -7.743, 11.639], [-5.572, -7.742, 11.639], [0.004, -3.677, 11.652], [-5.571, -3.677, 11.653], [-5.558, -11.814, 11.638], [-0.006, -11.814, 11.64], [-4.116, -7.758, 13.537], [1.438, -7.738, 13.564], [-4.125, -3.679, 13.56], [1.429, -3.681, 13.613], [1.446, -11.803, 13.543], [-4.122, -11.82, 13.558], [-1.448, -7.757, 13.538], [-7.004, -7.739, 13.564], [-1.443, -3.678, 13.558], [-6.995, -3.682, 13.615], [4.115, -11.802, 13.537], [-1.438, -11.822, 13.564], [-2.784, -5.713, 13.595], [-8.349, -5.71, 13.645], [-2.784, -1.644, 13.604], [-8.346, -1.654, 13.65], [2.781, -9.766, 13.628], [-2.781, -9.794, 13.628], [-5.34, -5.822, 15.774], [-11.123, -9.781, 15.757], [-5.743, -13.742, 15.764], [-2.8, -16.028, 16.709], [-5.561, -9.782, 15.754], [-10.949, -13.769, 15.784], [-11.365, -5.809, 15.777], [-5.558, -4.528, 20.455], [-9.478, -6.496, 20.416], [-6.348, -9.887, 20.478], [-3.169, -13.223, 20.313], [-13.564, -8.056, 19.923], [-10.273, -11.666, 20.37], [-7.034, -15.238, 20.228], [-5.964, -7.263, 24.177], [-9.939, -9.006, 24.177], [-6.759, -12.492, 24.177], [-3.58, -15.978, 24.177], [-2.784, -10.749, 24.177], [-10.734, -14.235, 24.177], [-13.118, -5.52, 24.177], [-5.567, -4.649, 27.926], [-9.541, -6.392, 27.926], [-6.362, -9.878, 27.926], [-3.182, -13.364, 27.926], [-13.516, -8.135, 27.926], [-10.336, -11.621, 27.926], [-7.157, -15.106, 27.926]]}, "work_of_adhesion_is_capped": "The calculated work to part is larger than the metal's own work of cohesion, so the work of adhesion is the latter. The work to part is the interface's, and a margin of under about 0.1 J/m² doesn't settle which would break first.", "notes_on_the_results": {"warnings": ["The first layer's atoms have moved sideways against one another by 1.7 Å in rms, so that layer has turned or rearranged under the rest of the film, and the results are for that structure. In PET-MAD this placing takes 1.35 J/m² to part, against a median of 1.35 for all 16."]}, "run_times": ["search of a film's placings with PET-MAD (118 atoms): 120 s on 16 vCPUs (AMD EPYC).", "r²SCAN+rVV10 relaxation of a slab, 6 runs (28 to 118 atoms): 21 to 1,322 s each on 16 vCPUs (AMD EPYC, Intel Xeon)."]}